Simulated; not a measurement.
{"title": "A matched pair for the selective deposition of Mo: Mo(C₆H₆)₂, with aniline as the inhibitor, on TiN(100) and on SiO₂", "precursor": "Mo(C₆H₆)₂ [bis(benzene)molybdenum]", "inhibitor": "aniline", "co-reactant": "H₂ [hydrogen]", "series": ["Selective deposition: each precursor, after aniline, on two surfaces. The first is bare TiN(100), and the second is amorphous SiO₂ with 4.1 OH per nm²", "Selective deposition: Mo(C₆H₆)₂ [bis(benzene)molybdenum], after each inhibitor, on two surfaces. The first is bare TiN(100), and the second is amorphous SiO₂ with 4.1 OH per nm²"], "method": "Plane-wave PAW DFT, on periodic slabs. Learned potentials quenched any glass and proposed the poses and paths, and r²SCAN+rVV10 refined the lowest, so it gives the structures, bond lengths and charges. The other functionals' energies are single points on those structures, with hybrids only where the slab has a gap. A lower pose or path may exist, and only a few sorts of first reaction were searched. On a layer those were up to three sorts at what is left of the surface, and one attack on the inhibitor.", "known_errors": "Such calculations failed our test of whether they predict a measured selectivity. A kinetic rule, which we fixed beforehand, turned their energies into a call of growth on one surface, on the other, or with no selectivity. It was right for 22 of 50 published cases (44%), where always saying “no selectivity” is right for 25. Of the 25 selective cases it got 6 and had 3 backwards, and it called 9 of the other 25 selective. Where all the functionals agreed it was right for 19 of 38. On 24 further cases it got 11, as does that same guess. This tests the slabs, the energies and that rule together, and says nothing of any one energy's accuracy. The simpler comparisons of rates that are given here weren't tested themselves, and neither they nor the methods' agreement should be read as a forecast of whether or where a film grows. Each surface is one small, ideal patch, which is taken to stay as it is. A rate is that of the most reactive site that was found, however scarce, so a face with few such sites can seem as reactive as one with many. Steps, grain boundaries, dirt, later reactions, the precursor's decomposition in the gas and the growth of nuclei are left out, so a ratio of first steps' rates isn't a film's selectivity. This method's transition states missed our check against measurements: r²SCAN+rVV10 put 18 of 19, mostly of small molecules on silicon and metals, lower against the gas than experiments do, and was off by 0.38 eV on average (76% of their mean size, or 3.7 decades in a rate at 250 °C), and rev-vdW-DF2 by 0.30 eV (59%). A second check judged r²SCAN+rVV10's mean errors by pass marks that we fixed beforehand. Its measurements are mostly of small molecules, and its desorptions mostly of weakly bound ones, near 200 K. The 55 free-energy barriers to desorption from metals were 22% off, mostly too high, which passes, but is no better than guessing one value for all (rev-vdW-DF2 was 30% off, mostly too low, and misses). Without Au and Ag r²SCAN+rVV10's error is 32%, which would miss. The 31 on bare oxides and graphite were 18% off, which passes (rev-vdW-DF2 was 29% off, and misses). The 20 prefactors of desorption were 1.5 decades off, mostly too high, which only just passes, but is no better than guessing one value for all. The 16 free-energy barriers to a first reaction on metals were 26% off, mostly too low, which misses (rev-vdW-DF2 was 26% off, mostly too low, and misses). The 14 free-energy barriers to a layer's decomposition on metals were 51% off, mostly too high, which misses, and is no better than guessing one value for all (rev-vdW-DF2 was 50% off, and misses). The worst was four times too high, in a perfect layer that left its fragments no free site, and 3 more layers gave no value. The 10 chances that a precursor reacts at a collision were 4.2 decades off, too high in 8, which misses, and is no better than guessing one value for all (rev-vdW-DF2 was 4.0 decades off, too high in 8, and misses). About half of those references are our estimates from the dose that saturates a face, whereas the calculation is for its best site. The 12 chances that H₂ or CH₄ reacts at a collision with a metal were 1.6 decades off, too high in 12, which passes (rev-vdW-DF2 was 1.0 decades off, too high in 10, and passes). The 43 full layers' densities were 27% off, which misses. On metals the outcome was right for 42 of 43 molecules that react on heating, and 18 of 27 that leave whole, which misses. Another 5 of its slowest cases hadn't ended. No rate was checked for a precursor of Mo, Ru or Hf, on a native oxide, or for any precursor on a layer. The SiO₂ slab isn't in its lowest form. The values here count from the slab as it was prepared, unless they say otherwise.", "definitions": "Energies are electronic ones, in eV, with no zero-point term. A binding energy, a top and a reaction energy count from the surface and the molecule apart, and are negative where they lie lower. A reaction's top is its highest saddle, or what stands in for one, and its products may lie higher still. Its barrier is that top above the whole molecule's bound state, as it's given. No barrier was searched between that state and the gas or a path's start, so the desorption barrier is taken as the binding's size. A reaction's values are those of the site where its path was followed, and its product may lie lower at another. A table of the fastest reaction's rates takes each method's own fastest at each temperature. But on a layer each reaction's way in from the gas was followed too, and gives the top where it's the harder step. A layer's loss counts from the intact layer, with any co-reactant apart. It's that of one of the better-held molecules, so a weaker one may go sooner, and the last ones later. A method that has no value for it is given r²SCAN+rVV10's in the fates. Those and the uptakes are a freshly dosed layer's, before any co-reactant. A star marks what is bound to the surface, and ·H a molecule or ligand that has taken up a hydrogen.", "rates": {"about": "Rates are by transition-state theory, from each named method's energies on r²SCAN+rVV10's structures, with a value for each temperature. The spread is the range of the methods' logarithms. rev-vdW-DF2 and optB88-vdW are close kin, so their agreement shows little. Gases are ideal, with their translation, rigid rotation, symmetry number and spin. Calculated vibrations are r²SCAN+rVV10's harmonic ones, of the whole molecule and of the surface's light atoms that it engages. A small imaginary one counts as real, and any under 50 cm⁻¹ is raised to that. Estimated vibrations come from a rule of ours, which turns a gas's rigid motions into soft vibrations and is fitted to calculated ones, so their prefactors are only typical ones. On 919 calculated states, most of them outside that fit, it misses the free energy's thermal part by 12% on average (about 13-fold in a rate at 280 °C), and by far more with bulky ligands, so it's shifted to match a like calculated state where there is one. For a bulky precursor that is bonded or reacting on an insulator's layer, that shift instead comes from fits of ours to how tightly its structure is held, made on about 4,000 calculated states. With each face left out in turn, they miss those states' thermal part by 5% on average (about threefold in a rate at 250 °C). They're less sure in the most crowded states, and at a top that is no saddle. On a conductor's layer the same fits are used, and are less sure, since they were made on insulators. They're corrected there by half of their mean miss on the clean face, for that precursor or else for others. Every site is taken to cover 0.2 nm², to match the calculated one, to ignore its neighbours and to trap each molecule that strikes it while it's empty. Desorption follows from that by detailed balance. “At once” marks a constant over kT/h, about 10¹³ s⁻¹, where this theory fails and no spread is given. A reaction's rate is how fast an unreacted site is converted for good, if that were its only reaction. A product can fall back until its by-product leaves, or until a further step uses it up, which is assumed to take a second. Only the time that a site spends unreacted is counted, so a rate can exceed that step's. A layer's group that leaves as a molecule counts as lost only once it's in the gas. An H atom that splits off an arriving molecule on a metal is assumed not to return. The rate includes the wait for a molecule, so it can't exceed the collisions, and methods that all reach that limit may still differ on the barrier. Tunnelling, other conformers and a weakly bound molecule's free gliding are left out, so the spread isn't the whole error. These are single steps on an ideal face, and not rates of growth.", "celsius": [150, 250, 350], "pressures_Pa": {"precursor": 10, "inhibitor": 100, "co-reactant": 100}}, "surfaces": {"TiN(100)": {"is": "bare TiN(100)", "work_function_eV": {"r²SCAN+rVV10": 2.79}}, "SiO₂": {"is": "amorphous SiO₂ with 4.1 OH per nm²", "note": "This is one patch of 1.5 nm² of one glass, whose sites differ from each other and from other patches'. It has strained small rings, and hollows about 5 Å deep.", "slab's_band_edges_from_the_vacuum_eV": {"r²SCAN+rVV10": {"highest_filled": -8.15, "lowest_empty": -1.93}, "HSE06-D3(BJ)": {"highest_filled": -9.09, "lowest_empty": -1.75}}}}, "precursor_on_the_clean_surfaces": {"TiN(100)": {"cell": "1.16 nm², 104 atoms before the gas, 3×3 k-points and 510 eV", "whole_molecule": {"held_by": "no bond or hydrogen bond, going by distances", "bader_charge_of_the_bound_molecule_e": -0.06, "binding_energy_eV": {"r²SCAN+rVV10": -0.91, "rev-vdW-DF2": -0.72, "optB88-vdW": -0.88, "spread": "0.19 eV (21%)"}, "vibrations": "calculated", "desorption": {"log10_prefactor_per_second_at_250_C": 16.1, "log10_rate_constant_per_second": {"r²SCAN+rVV10": [6.4, 8.3, 9.5], "rev-vdW-DF2": [8.7, 10.1, 11.0], "optB88-vdW": [6.7, 8.5, 9.7], "spread": [2.3, 1.8, 1.5]}}}, "fastest_reaction_by_r²SCAN+rVV10_at_250_C": {"equation": "Mo(C₆H₆)₂ → C₁₂H₁₁Mo* + H*, by C–H scission, on the face's metal atoms", "doubts": ["Some of these results are doubtful; see the notes after them."], "sort": "scission of one of its C–H bonds on the face's metal atoms", "lengths_at_its_top_Å": {"C–H, parting": 1.66}, "bader_charge_of_the_gas's_atoms_at_its_end_e": -0.66, "barrier_eV": {"r²SCAN+rVV10": 1.23, "rev-vdW-DF2": 1.19, "optB88-vdW": 1.19, "spread": "0.04 eV (3%)"}, "top_eV": {"r²SCAN+rVV10": 0.32, "rev-vdW-DF2": 0.48, "optB88-vdW": 0.31, "spread": "0.17 eV (53%)"}, "reaction_energy_eV": {"r²SCAN+rVV10": -2.59, "rev-vdW-DF2": -2.24, "optB88-vdW": -2.53, "spread": "0.35 eV (14%)"}, "vibrations": "calculated", "log10_prefactor_per_second_at_250_C": 12.4, "notes_on_the_results": {"doubts": ["Its reaction energy is that of a lower form of the product, to which no way was calculated."]}}, "log10_rate_of_the_fastest_reaction_per_site_per_second": {"r²SCAN+rVV10": [-3.0, -2.4, -1.9], "rev-vdW-DF2": [-4.8, -3.8, -3.2], "optB88-vdW": [-2.8, -2.3, -1.8], "spread": [2.0, 1.5, 1.4]}, "other_reactions": [{"equation": "Mo(C₆H₆)₂ → C₁₂H₁₁Mo* + H*, by C–H scission, with the H going to the face's N", "r²SCAN+rVV10": {"reaction_energy_eV": -0.06}, "notes_on_the_results": {"doubts": ["At 250 °C its product mostly falls back."]}}]}, "SiO₂": {"cell": "1.45 nm², 101 atoms before the gas, 1×1 k-points and 540 eV", "whole_molecule": {"held_by": "no bond or hydrogen bond, going by distances", "shortest_distances_Å": {"its Mo to the face's H": 2.81}, "bader_charge_of_the_bound_molecule_e": 0.11, "binding_energy_eV": {"r²SCAN+rVV10": -1.07, "rev-vdW-DF2": -0.94, "optB88-vdW": -1.21, "HSE06-D3(BJ)": -1.13, "ωB97M-V": -1.14, "spread": "0.27 eV (25%)"}, "vibrations": "calculated", "desorption": {"log10_prefactor_per_second_at_250_C": 16.7, "log10_rate_constant_per_second": {"r²SCAN+rVV10": [5.6, 7.7, 9.2], "rev-vdW-DF2": [7.2, 9.0, 10.2], "optB88-vdW": [4.0, 6.5, 8.1], "HSE06-D3(BJ)": [4.9, 7.2, 8.7], "ωB97M-V": [4.8, 7.1, 8.6], "spread": [3.2, 2.5, 2.1]}}}, "fastest_reaction_by_r²SCAN+rVV10_at_250_C": {"equation": "O–H* + Mo(C₆H₆)₂ → O–Mo(C₆H₆)(C₆H₆·H)*", "doubts": ["Some of these results are doubtful; see the notes after them."], "sort": "addition of the face's O–H to its C₆H₆ ligand and its Mo", "lengths_at_its_top_Å": {"O–H, parting": 3.29, "H–C, forming": 2.34, "Mo–O, forming": 2.79}, "bader_charge_of_the_gas's_atoms_at_its_end_e": 0.84, "barrier_eV": {"r²SCAN+rVV10": 1.08, "rev-vdW-DF2": 0.95, "optB88-vdW": 0.79, "HSE06-D3(BJ)": 1.28, "ωB97M-V": 1.22, "spread": "0.49 eV (45%)"}, "top_eV": {"r²SCAN+rVV10": 0.0, "rev-vdW-DF2": 0.01, "optB88-vdW": -0.42, "HSE06-D3(BJ)": 0.15, "ωB97M-V": 0.07, "spread": "0.57 eV"}, "reaction_energy_eV": {"r²SCAN+rVV10": -1.01, "rev-vdW-DF2": -0.96, "optB88-vdW": -1.34, "HSE06-D3(BJ)": -0.91, "ωB97M-V": -0.94, "spread": "0.43 eV (43%)"}, "vibrations": "calculated", "log10_prefactor_per_second_at_250_C": 12.3, "notes_on_the_results": {"doubts": ["By r²SCAN+rVV10 at 250 °C its product mostly falls back, so its rate rests on the assumed further step, and would be higher if that is quicker.", "Another proposed path, which might be lower, came to nothing in DFT.", "Its reaction energy is that of a lower form of the product, to which no way was calculated."]}}, "log10_rate_of_the_fastest_reaction_per_site_per_second": {"r²SCAN+rVV10": [-5.2, -6.6], "rev-vdW-DF2": [-3.7, -5.7, -7.0], "optB88-vdW": [0.4, -2.0, -4.0], "HSE06-D3(BJ)": [-6.2, -7.5], "ωB97M-V": [-4.0, -5.9, -7.2]}, "other_reactions": [{"equation": "Mo(C₆H₆)₂ → Mo(C₆H₆)* + C₆H₆", "no_result": "DFT followed it, but its top, its product or its rate was unsound, so its values are left out. As calculated it wasn't clearly faster than those that are given, though it might be."}]}}, "inhibitor_on_the_clean_surfaces": {"TiN(100)": {"cell": "1.16 nm², 104 atoms before the gas, 3×3 k-points and 510 eV", "whole_molecule": {"held_by": "1 bond between its N and the face's Ti", "shortest_distances_Å": {"its N to the face's Ti": 2.37}, "bader_charge_of_the_bound_molecule_e": -0.05, "binding_energy_eV": {"r²SCAN+rVV10": -1.35, "rev-vdW-DF2": -1.16, "optB88-vdW": -1.31, "spread": "0.19 eV (14%)"}, "vibrations": "calculated", "desorption": {"log10_prefactor_per_second_at_250_C": 17.6, "log10_rate_constant_per_second": {"r²SCAN+rVV10": [2.8, 5.7, 7.6], "rev-vdW-DF2": [5.0, 7.5, 9.1], "optB88-vdW": [3.2, 6.0, 7.9], "spread": [2.2, 1.8, 1.5]}}}, "fastest_reaction_by_r²SCAN+rVV10_at_250_C": {"equation": "aniline → NHPh* + H*, by N–H scission, with the H going to the face's N", "doubts": ["Some of these results are doubtful; see the notes after them."], "sort": "scission of its N–H bond at the face's N", "lengths_at_its_top_Å": {"N–H, parting": 1.37, "H–N, forming": 1.25}, "bader_charge_of_the_gas's_atoms_at_its_end_e": -0.31, "barrier_eV": {"r²SCAN+rVV10": 0.86, "rev-vdW-DF2": 0.89, "optB88-vdW": 0.93, "spread": "0.07 eV (8%)"}, "reaction_energy_eV": {"r²SCAN+rVV10": -0.71, "rev-vdW-DF2": -0.42, "optB88-vdW": -0.57, "spread": "0.29 eV (41%)"}, "vibrations": "calculated and estimated", "log10_prefactor_per_second_at_250_C": 12.7, "notes_on_the_results": {"doubts": ["By r²SCAN+rVV10 at 250 °C its H could return within a second, so its rate holds only if that H is carried off."]}}, "other_reactions": [{"equation": "aniline → C₆H₆N* + H*, by C–H scission, on the face's metal atoms", "doubts": ["Some of these results are doubtful; see the notes after them."], "r²SCAN+rVV10": {"reaction_energy_eV": -0.55}, "notes_on_the_results": {"doubts": ["Its reaction energy is that of a lower form of the product, to which no way was calculated."]}}, {"equation": "aniline → C₆H₆N* + H*, by C–H scission, with the H going to the face's N", "r²SCAN+rVV10": {"reaction_energy_eV": -0.03}, "notes_on_the_results": {"doubts": ["At 250 °C its product mostly falls back."]}}]}, "SiO₂": {"cell": "1.45 nm², 101 atoms before the gas, 1×1 k-points and 540 eV", "whole_molecule": {"held_by": "1 hydrogen bond between its N and the face's H", "shortest_distances_Å": {"its N to the face's H": 1.73}, "bader_charge_of_the_bound_molecule_e": 0.11, "binding_energy_eV": {"r²SCAN+rVV10": -1.13, "rev-vdW-DF2": -1.03, "optB88-vdW": -1.3, "HSE06-D3(BJ)": -1.16, "ωB97M-V": -1.17, "spread": "0.27 eV (24%)"}, "vibrations": "calculated", "desorption": {"log10_prefactor_per_second_at_250_C": 17.4, "log10_rate_constant_per_second": {"r²SCAN+rVV10": [7.5, 9.0], "rev-vdW-DF2": [6.3, 8.5, 9.9], "optB88-vdW": [5.8, 7.7], "HSE06-D3(BJ)": [7.2, 8.8], "ωB97M-V": [7.1, 8.7]}}}, "fastest_reaction_by_r²SCAN+rVV10_at_250_C": {"equation": "OH* + aniline → NHPh* + H₂O", "doubts": ["Some of these results are doubtful; see the notes after them."], "sort": "condensation of its N–H with the face's O–H group", "lengths_at_its_top_Å": {"N–H, parting": 1.34, "O–H, parting": 1.34, "Si–N, forming": 1.85, "H–O, forming": 1.18}, "barrier_eV": {"r²SCAN+rVV10": 1.66, "rev-vdW-DF2": 1.54, "optB88-vdW": 1.68, "HSE06-D3(BJ)": 1.67, "ωB97M-V": 1.8, "spread": "0.26 eV (16%)"}, "desorption_barrier_of_the_by_product_eV": {"r²SCAN+rVV10": 0.5, "rev-vdW-DF2": 0.38, "optB88-vdW": 0.46, "HSE06-D3(BJ)": 0.39, "ωB97M-V": 0.47, "spread": "0.12 eV (24%)"}, "vibrations": "calculated", "log10_prefactor_per_second_at_250_C": 11.8, "notes_on_the_results": {"doubts": ["An approximate top stands in for its transition state, so its rate is rough.", "Its top is a saddle that a separate search of ours found, and wasn't converged again here."]}}, "other_reactions": [{"equation": "aniline → NHPh* + H*, by N–H scission, opening one of the face's Si–O bonds", "r²SCAN+rVV10": {"reaction_energy_eV": -0.46}, "notes_on_the_results": {"doubts": ["At 250 °C its product mostly falls back."]}}]}}, "inhibitor_layers": {"TiN(100)": {"form": "a layer of C₆H₆N from aniline, held by N–Ti bonds (aniline → C₆H₆N* + ½ H₂)", "doubts": ["Some of these results are doubtful; see the notes after them."], "molecules_in_the_cell": 8, "height_Å": 6.5, "bonds_to_the_face": {"N–Ti": {"for_each_molecule": 1.0, "mean_Å": 1.97}}, "share_of_the_face_hidden_from_above": 0.92, "widest_opening_from_above_Å": 0.9, "widest_opening_with_one_missing_Å": 2.0, "energy_of_adding_the_first_eV": {"r²SCAN+rVV10": -1.27, "rev-vdW-DF2": -0.99, "optB88-vdW": -1.19, "spread": "0.28 eV (22%)"}, "loss_by_H₂": {"equation": "C₆H₆N* + H₂ → aniline + H*", "top_eV": {"r²SCAN+rVV10": 0.24, "rev-vdW-DF2": 0.3, "optB88-vdW": 0.35, "spread": "0.11 eV (46%)"}, "note": "In r²SCAN+rVV10 its top is crossed far faster than this, and the rate is set by the escape of what leaves.", "reaction_energy_with_the_by_product_adsorbed_eV": {"r²SCAN+rVV10": -0.02, "rev-vdW-DF2": 0.06, "optB88-vdW": 0.09, "spread": "0.11 eV"}, "reaction_energy_with_the_by_product_in_the_gas_eV": {"r²SCAN+rVV10": 1.66, "rev-vdW-DF2": 1.6, "optB88-vdW": 1.86, "spread": "0.26 eV (16%)"}, "vibrations": "calculated", "log10_rate_per_molecule_per_second": {"r²SCAN+rVV10": [-11.3, -7.4, -4.8], "rev-vdW-DF2": [-10.7, -6.9], "optB88-vdW": [-13.8, -9.4, -6.5]}}, "notes_on_the_results": {"doubts": ["The program warned of the cell with 4 molecules (density in vacuum).", "The program warned of the cell with 5 molecules (density in vacuum).", "The program warned of the cell with 6 molecules (density in vacuum).", "The program warned of the cell with 7 molecules (density in vacuum).", "The program warned of the cell with 8 molecules (density in vacuum).", "The program warned of the cell with 9 molecules (density in vacuum).", "The program warned of the layer with a hole (density in vacuum)."]}}, "SiO₂": {"form": "a layer of C₆H₆N from aniline, held by N–Si bonds, in place of some of the face's OH (aniline + OH* → C₆H₆N* + H₂O)", "molecules_in_the_cell": 5, "molecules_per_nm2": 3.4, "bonds_to_the_face": {"N–Si": {"mean_Å": 1.7}}, "hydrogen_bonds": {"the face's O–H to its N": {"for_each_molecule": 0.2, "mean_Å": 1.78}, "its N–H to the face's O": {"for_each_molecule": 0.2, "mean_Å": 2.17}}, "share_of_the_face_hidden_from_above": 0.81, "widest_opening_from_above_Å": 3.2, "widest_opening_with_one_missing_Å": 4.3, "energy_of_adding_the_first_eV": {"r²SCAN+rVV10": 0.11, "rev-vdW-DF2": 0.12, "optB88-vdW": -0.07, "HSE06-D3(BJ)": -0.05, "ωB97M-V": 0.0, "spread": "0.19 eV (173%)"}, "notes_on_the_results": {"doubts": ["By r²SCAN+rVV10 this form wouldn't be taken up in 100 s at 100 Pa and then stay for a second, between 100 and 300 °C, so the layer may not form.", "At 200 °C, with the inhibitor at 100 Pa and what it gives off at 0.1 Pa, this layer's free energy is about 0.4 eV a cell above that of a layer of 1 molecule, by r²SCAN+rVV10 and a lone molecule's thermal terms. So it would fill only with more of the inhibitor, or less of that gas."]}}}, "precursor_on_a_full_layer": {"TiN(100)": {"cell": "1.78 nm², with 264 atoms in the slab and its layer, 2×2 k-points and a cutoff of 510 eV", "not_searched": ["The clean face's reaction Mo(C₆H₆)₂ → C₁₂H₁₁Mo* + H*, by C–H scission, with the H going to the face's N wasn't searched here."], "whole_molecule": {"held_by": "no bond or hydrogen bond, going by distances", "shortest_distances_Å": {"its C to an inhibitor's H": 2.65}, "height_of_its_Mo_above_the_undisturbed_layer's_highest_heavy_atom_Å": 3.8, "bader_charge_of_the_bound_molecule_e": 0.19, "binding_energy_eV": {"r²SCAN+rVV10": -0.61, "rev-vdW-DF2": -0.54, "optB88-vdW": -0.73, "spread": "0.19 eV (31%)"}, "vibrations": "estimated", "desorption": {"log10_prefactor_per_second_at_250_C": 16.4, "log10_rate_constant_per_second": {"r²SCAN+rVV10": [10.5, 11.7, 12.4], "rev-vdW-DF2": [11.3, 12.3, 12.9], "optB88-vdW": [9.0, 10.5, 11.4], "spread": [2.3, 1.8, 1.5]}}}, "fastest_reaction_by_r²SCAN+rVV10_at_250_C": {"equation": "Mo(C₆H₆)₂ → C₁₂H₁₁Mo* + H*, by C–H scission, with the H going to an inhibitor's N", "doubts": ["Some of these results are doubtful; see the notes after them."], "sort": "scission of one of its C–H bonds at an inhibitor's N", "lengths_at_its_top_Å": {"C–H, parting": 1.45}, "barrier_eV": {"r²SCAN+rVV10": 4.18, "rev-vdW-DF2": 4.39, "optB88-vdW": 4.27, "spread": "0.21 eV (5%)"}, "top_eV": {"r²SCAN+rVV10": 3.58, "rev-vdW-DF2": 3.85, "optB88-vdW": 3.54, "spread": "0.31 eV (9%)"}, "reaction_energy_eV": {"r²SCAN+rVV10": 3.4, "rev-vdW-DF2": 3.7, "optB88-vdW": 3.35, "spread": "0.35 eV (10%)"}, "vibrations": "estimated", "log10_prefactor_per_second_at_250_C": 11.1, "notes_on_the_results": {"doubts": ["By r²SCAN+rVV10 at 250 °C its product mostly falls back, so its rate rests on the assumed further step, and would be higher if that is quicker."]}}, "log10_rate_of_the_fastest_reaction_per_site_per_second": {"r²SCAN+rVV10": [-56.1, -48.2, -42.8], "rev-vdW-DF2": [-59.8, -51.2, -45.3], "optB88-vdW": [-55.6, -47.8, -42.4], "spread": [4.2, 3.4, 2.9]}}, "SiO₂": "It wasn't calculated, since this layer isn't shown to stay at any of these temperatures, by any of the methods."}, "precursor_on_a_layer_with_one_molecule_missing": {"TiN(100)": {"cell": "1.78 nm², with 251 atoms in the slab and its layer, 2×2 k-points and a cutoff of 510 eV", "not_searched": ["The clean face's reaction Mo(C₆H₆)₂ → C₁₂H₁₁Mo* + H*, by C–H scission, with the H going to the face's N wasn't searched here."], "whole_molecule": {"held_by": "no bond or hydrogen bond, going by distances", "shortest_distances_Å": {"its C to the face's Ti": 2.79}, "height_of_its_Mo_above_the_undisturbed_layer's_highest_heavy_atom_Å": -1.2, "bader_charge_of_the_bound_molecule_e": 0.09, "binding_energy_eV": {"r²SCAN+rVV10": -0.85, "rev-vdW-DF2": -0.62, "optB88-vdW": -0.98, "spread": "0.36 eV (42%)"}, "vibrations": "estimated", "desorption": {"log10_prefactor_per_second_at_250_C": 16.4, "log10_rate_constant_per_second": {"r²SCAN+rVV10": [7.7, 9.4, 10.5], "rev-vdW-DF2": [10.4, 11.6, 12.4], "optB88-vdW": [6.1, 8.1, 9.4], "spread": [4.3, 3.0]}}}, "fastest_reaction_by_r²SCAN+rVV10_at_250_C": {"equation": "[C₆H₆N]* + Mo(C₆H₆)₂ → [C₆H₆N]Mo(C₆H₆)* + C₆H₆, where the inhibitor's group is in square brackets", "doubts": ["Some of these results are doubtful; see the notes after them."], "sort": "an attack at a lone pair of the inhibitor's N", "lengths_at_its_top_Å": {"Mo–C, parting": 2.66, "Mo–N, forming": 2.54}, "barrier_eV": {"r²SCAN+rVV10": 2.06, "rev-vdW-DF2": 1.96, "optB88-vdW": 1.96, "spread": "0.10 eV (5%)"}, "top_eV": {"r²SCAN+rVV10": 1.21, "rev-vdW-DF2": 1.35, "optB88-vdW": 0.99, "spread": "0.36 eV (30%)"}, "reaction_energy_with_the_by_product_in_the_gas_eV": {"r²SCAN+rVV10": 1.38, "rev-vdW-DF2": 1.36, "optB88-vdW": 1.15, "spread": "0.23 eV (17%)"}, "vibrations": "estimated", "log10_prefactor_per_second_at_250_C": 10.7, "notes_on_the_results": {"doubts": ["Its saddle wasn't followed down to the reactants and the products.", "In the learned potential its products didn't keep the equation's bonds while they lay together on the surface, so only their energy apart is given.", "Other bonds changed too, or an inhibitor was pushed up, and the energies include that."]}}, "log10_rate_of_the_fastest_reaction_per_site_per_second": {"r²SCAN+rVV10": [-17.1, -14.2, -12.2], "rev-vdW-DF2": [-18.7, -15.5, -13.3], "optB88-vdW": [-14.5, -12.0, -10.4], "spread": [4.2, 2.9]}, "other_reactions": [{"equation": "Mo(C₆H₆)₂ → C₁₂H₁₁Mo* + H*, by C–H scission, with the H going to an inhibitor's N", "notes_on_the_results": {"doubts": ["At 250 °C its product mostly falls back."]}}]}, "SiO₂": "It wasn't calculated, since this layer isn't shown to stay at any of these temperatures, by any of the methods."}, "comparison": {"about": "These are calculated steps on ideal slabs, and no forecast of whether or where a film grows, even where the methods agree. A rule that we built on such steps called 22 of 50 published cases of selective deposition rightly (44%), where always saying “no selectivity” gets 25. What follows comes from the same states as the rates above. The precursor's uptake is how often an empty site gains it for at least a second. Where the bound molecule stays that long, every collision is assumed to count, less any that a calculated saddle before that state turns back. Otherwise it's the collisions times the chance of its likeliest reaction that leaves its central atom there. It has a range where a product can fall back or carry that atom off, or where the whole molecule, if it ignored its neighbours, would fill most sites but leaves within a second, as the further step that uses that state up takes a second or no time. Where r²SCAN+rVV10 has a by-product leave within that second, its calculated exit is the further step, and gives no range. By our own criterion the inhibitor stays where a lone molecule takes the layer's form within 100 s at 100 Pa, and then can't return to the gas within a second. A form that loses an H to a metal, or an acidic one to a bare metallic nitride's N or a metal's adsorbed O (whose hop to the metal is assumed), stays instead unless it's over 0.2 eV uphill in free energy, with that H adsorbed or gone as H₂ at 0.1 Pa, and always where we lack the H's energy. The layer is then taken to be complete, unless heat removes one of its molecules, or takes one over the top of a scission on a metal (other than a β hydrogen's), within a second, which may only thin it, and the precursor then has no rate. Nor has it where a form that wouldn't last crosses such a top, or loses one of two fragments other than H, sooner than it returns to the gas. Otherwise, where no form stays the surface is taken to be clean, though a few molecules may still break there, and where only another form does, whose layer wasn't calculated, the precursor has no rate. A layer is full by our own cut-off on what a further molecule gains, and a missing molecule's site is as it was before the inhibitor came. Further bonds, cross-links and reactions of a molecule's leftover ligands are left out, and only a few sorts of loss were searched. A form that has given off a by-product is assumed not to return, though on a hydroxylated oxide it might, by taking a neighbouring OH's proton.", "the_inhibitor's_fate": {"TiN(100)": {"note": "These leave out its decomposition, which has no calculated rate.", "r²SCAN+rVV10": ["stays unless it decomposes", "stays unless it decomposes", "stays unless it decomposes"], "rev-vdW-DF2": ["stays unless it decomposes", "stays unless it decomposes", "stays unless it decomposes"], "optB88-vdW": ["stays unless it decomposes", "stays unless it decomposes", "stays unless it decomposes"]}, "SiO₂": {"r²SCAN+rVV10": ["reacts too slowly to stay", "reacts too slowly to stay", "reacts too slowly to stay"], "rev-vdW-DF2": ["reacts too slowly to stay", "reacts too slowly to stay", "reacts too slowly to stay"], "optB88-vdW": ["reacts too slowly to stay", "reacts too slowly to stay", "reacts too slowly to stay"], "HSE06-D3(BJ)": ["reacts too slowly to stay", "reacts too slowly to stay", "reacts too slowly to stay"], "ωB97M-V": ["reacts too slowly to stay", "reacts too slowly to stay", "reacts too slowly to stay"]}}, "log10_of_the_precursor's_uptake_on_TiN(100)_over_that_on_SiO₂": {"without the inhibitor": {"r²SCAN+rVV10": ["-2.8 to 0.1", "-2.2 to 2.8", "-1.7 to 4.7"], "rev-vdW-DF2": ["-4.5 to -1.1", "-3.5 to 1.8", "-2.9 to 3.8"], "optB88-vdW": ["-7.0 to -3.7", "-6.0 to -0.2", "-5.0 to 2.1"], "spread": [4.2, 3.8, 3.3]}}, "at_250_C": {"the inhibitor": "By r²SCAN+rVV10, on TiN(100) the inhibitor stays unless it decomposes, and on SiO₂ it reacts too slowly to stay. On TiN(100) the layer's form lasts only if the H that it loses is carried off. On TiN(100) no rate is given for the layer's loss by heat. On SiO₂ the inhibitor would react in about 10^4.9 s, so a longer dose or a slightly lower barrier would leave some of it. On SiO₂ the inhibitor's own barrier is rough, as its top is no saddle.", "without the inhibitor": "By r²SCAN+rVV10, on TiN(100) the precursor is taken up by reacting (Mo(C₆H₆)₂ → C₁₂H₁₁Mo* + H*, by C–H scission, on the face's metal atoms), at about 10^-2 s⁻¹. On SiO₂ the precursor is taken up by reacting (O–H* + Mo(C₆H₆)₂ → O–Mo(C₆H₆)(C₆H₆·H)*), at about 10^-5 s⁻¹, or at about 10^0 s⁻¹ if that product, which can fall back, is used up at once. On SiO₂ that reaction may have an easier way than the one that is given, so the rate may be too low. Its calculated uptake is left undecided between the two by all 3 methods."}}}